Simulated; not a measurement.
{"formula": "NaBaP3O9", "space_group": "P2_12_12_1", "property": "orbital make-up of the electronic states", "method": {"name": "r²SCAN, with Löwdin's projections of the states", "program": "our DFT code", "known_error": "In our tests on 61 crystals, our DFT code and VASP agreed within 0.05 eV on a centre and 1 point on a share nine times in ten, but another choice of orbitals often changes a share by 10 to 60% of itself, and typically moves a centre by 0.1 eV, or by 0.3 for an early metal's d and 0.7 for a metal's p."}, "notes": ["Our DFT code projects the states on free atoms' orbitals, made orthogonal by Löwdin's method, and our own script averages over energy, so counts and shares are approximate.", "A shell's centre is the mean energy of the middle 80% of its filled states, over all its element's atoms, and its marks are the means around their 10% and 90% points. Its count includes its share of the bonds, so a formally empty shell has one too.", "What a shell has below the lowest energy that is counted, as in the 2s bands of N, O and F, is left out, so its count can be short.", "Energies are from the valence-band top, and states are counted down to −12 eV, or −17 for Ba 5p. A shell may have gaps between its marks, so its centre is a mean and needn't be a level. Weight in a distant band can pull a mark far out, and the centre too.", "The shares of the highest filled and the lowest empty state are means over any states that are degenerate with them. Those within 0.3 eV can differ, since a flatter band nearby can outweigh that state.", "The empty d shell of Ba is projected on for the shares, and not for the counts.", "The d shell of Ba is wide enough to take in part of the neighbours' states, so its weight in the filled states can be too high.", "These states are calculated without spin–orbit coupling, which would split Ba 5p.", "The remaining notes are on the crystal's structure and ground state.", "The gap in r²SCAN is typically 20 to 30% too narrow, by our tests."], "caution": "Some of these results are doubtful; see the notes after them.", "values": {"filled_shells": {"Ba 5p": {"electrons_per_atom": 6.0, "centre_eV": -9.56, "lower_mark_eV": -10.0, "upper_mark_eV": -8.1}, "P 3p": {"electrons_per_atom": 1.2, "centre_eV": -5.3, "lower_mark_eV": -9.6, "upper_mark_eV": -1.7}, "O 2p": {"electrons_per_atom": 5.0, "centre_eV": -2.53, "lower_mark_eV": -6.9, "upper_mark_eV": -0.4}}, "shares_within_0.3_eV_of_the_valence_band_top_percent": {"O 2p": 97, "Ba 5d": 1, "P 3p": 1, "the rest": 2}, "shares_within_0.3_eV_of_the_conduction_band_bottom_percent": {"O 2p": 5, "Ba 5d": 1, "P 3p": 1, "the rest": 93}, "shares_of_the_highest_filled_state_percent": {"O 2p": 97, "P 3p": 1, "the rest": 2}, "shares_of_the_lowest_empty_state_percent": {"O 2p": 3, "P 3p": 1, "Ba 5d": 1, "the rest": 95}}, "structure": {"cell": {"a": 5.773, "b": 11.09, "c": 12.32}, "sites": [["Na", "4a", 0.102, 0.0245, 0.3647], ["Ba", "4a", 0.0965, 0.3925, 0.4176], ["P", "4a", 0.09, 0.2996, 0.6854], ["P", "4a", 0.1022, 0.6512, 0.6438], ["P", "4a", 0.115, 0.9121, 0.6292], ["O", "4a", 0.0106, 0.0611, 0.9275], ["O", "4a", 0.0218, 0.999, 0.5481], ["O", "4a", 0.0846, 0.1805, 0.7593], ["O", "4a", 0.0816, 0.4028, 0.7766], ["O", "4a", 0.1062, 0.7785, 0.58], ["O", "4a", 0.1224, 0.8038, 0.8846], ["O", "4a", 0.1576, 0.062, 0.1807], ["O", "4a", 0.169, 0.3741, 0.1943], ["O", "4a", 0.1845, 0.6931, 0.1271]], "relaxed_in": "r²SCAN", "starting_structure": "a measured one from the Crystallography Open Database"}, "ground_state": {"method": "r²SCAN", "program": "our DFT code", "energy_above_hull_meV_per_atom": 0, "magnetic_order": "none"}, "notes_on_the_results": {"notes": ["The highest energy at which Ba 5p holds most of the states is −9.22 eV, and the next band begins 1.40 eV above that.", "The rest of the states lies in shells that aren't named, such as most elements' outer s, or in no orbital, as between the atoms. At the conduction-band bottom it is so large that the named shells are a poor description. Most metals' empty p shells aren't projected on, so their neighbours' counts and shares take in part of that weight."]}, "run_times": {"this_property": ["Our DFT code, r²SCAN single point with density of states, 2 runs (56 atoms, 45 k-points, 250-point k-mesh for the density of states): 4.0 to 4.4 min each on 16 vCPUs (AMD EPYC).", "Of these, the runs added for the analysis of the shells (methods run: r²SCAN) used 71 vCPU-minutes.", "Of these, the runs added for the analysis of the band edges (methods run: r²SCAN) used 65 vCPU-minutes.", "A calculation may also rest on runs that weren't added for it."]}}